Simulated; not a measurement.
{"material": "amorphous Si₉₁Ca₉ oxynitride with 55% N", "family": "silicate glasses and oxynitrides", "design": {"base": "Si", "second": "Ca", "second_percent": 9, "third": null, "third_percent": 0, "fourth": null, "fourth_percent": 0, "nitrogen": 55}, "nominal_atomic_percent": {"Ca": 3.6, "N": 32.98, "O": 26.99, "Si": 36.43}, "method": "One cell of this glass, which learned potentials quenched from the melt and DFT then relaxed. One cell's values scatter about the glass's. Springs kept the hot anions from pairing. So fast a quench leaves more disorder than a real glass has, and the composition may really crystallise or unmix. VASP then calculated the cells in r²SCAN+rVV10 at one k-point, without spin. A cell counts as relaxed if no force is over 0.15 eV/Å. A learned potential proposes how the ions follow a strain or a field, and directions in which it slides are pinned. That can leave one cell's modulus a fifth too high. The moduli are Voigt's averages, an upper bound. Neighbours are counted within 1.32 times the cation's usual distance to its three nearest anions, and their means are over the cations. The mean bond length averages each kind of bond's median. The formation energy is from the elements' crystals and molecules, whose runs had their own cutoff and k-meshes, with no correction. The electrons' responses are plain r²SCAN's. The spectrum is of independent electrons on a finer mesh, with the empty bands raised by HSE06's shift. Tauc's line is fitted where α is 30,000 to 200,000 per cm, and no gap is given where it ends well below the cells' lowest transitions. The index is at 633 nm, from ε∞ in a finite field, with that spectrum's dispersion.", "check_against_measurements": {"summary": "Against measurements on dense films and bulk glasses of oxides and oxynitrides, this method's mean error, and its root-mean-square error in a change, were: density 1% low and 5% (45 cases); Young's modulus 18% low and 21% (29 cases); index 1% high and 3% (34 cases); dielectric constant κ 3% low and 37% (76 cases); Tauc gap 13% low and 23% (31 cases, and 1 with no value). Over amorphous materials of all sorts, they were 1% high and 2% for 50 bond lengths, and 1% high and 13% for 53 coordination numbers. No formation energy or thermal conductivity was compared.", "properties": {"density": {"bar": "met", "least_change_taken_as_resolved": "12%"}, "Young's modulus": {"bar": "missed, with an error in a change of 21% (23% among films), against a bar of 11% and 64% for predicting no change", "least_change_taken_as_resolved": "26%"}, "refractive index": {"bar": "missed, with an error in a change of 4.1% among films, against a bar of 3.5% and 19% for predicting no change", "least_change_taken_as_resolved": "7%"}, "dielectric constant κ": {"bar": "missed, with an error in a change of 37% (45% among films), against a bar of 15% and 90% for predicting no change", "least_change_taken_as_resolved": "57%"}, "Tauc gap": {"bar": "missed, with an error in a change of 23%, against a bar of 9% and 39% for predicting no change", "least_change_taken_as_resolved": "26%"}, "mean bond length": {"bar": "missed, with an error in a change of 2.7% among films, against a bar of 2% and 22% for predicting no change", "least_change_taken_as_resolved": "4%"}, "mean coordination number": {"bar": "missed, with an error in a change of 13% (15% among films), against a bar of 10% and 69% for predicting no change", "least_change_taken_as_resolved": "17%"}}}, "atoms_in_the_cell": {"Ca": 4, "N": 34, "O": 27, "Si": 37}, "density_g_per_cm3": 2.851, "youngs_modulus_gpa": 165.258, "mean_coordination": 4.195, "mean_bond_length_angstrom": 1.82, "formation_energy_ev_per_atom": -1.887, "static_dielectric_constant": 7.722, "refractive_index": 1.821, "tauc_gap_ev": 5.096, "bulk_modulus_gpa": 102.281, "shear_modulus_gpa": 67.139, "electronic_dielectric_constant": 3.242, "hse06_gap_between_levels_at_gamma_ev": 4.647, "failures": [], "structure_from_the_learned_potential": {"cubic_cell_side_angstrom": 10.721, "positions_angstrom": {"Ca": [[5.693, 0.245, 5.027], [8.372, 2.204, 2.656], [0.479, 8.148, 9.051], [4.156, 10.062, 9.116]], "N": [[8.666, 3.733, 1.016], [0.305, 9.566, 0.186], [1.726, 9.257, 4.787], [7.49, 0.484, 6.638], [4.1, 9.439, 6.388], [5.084, 1.55, 8.506], [9.276, 10.554, 8.902], [4.46, 3.753, 1.169], [1.006, 1.144, 4.628], [5.198, 6.561, 5.72], [7.973, 6.88, 5.136], [2.002, 10.606, 2.298], [1.071, 6.487, 4.85], [4.337, 4.483, 3.928], [6.406, 4.241, 9.835], [1.859, 7.948, 7.22], [5.023, 4.204, 7.424], [8.058, 8.466, 2.72], [1.474, 7.948, 2.287], [3.603, 7.506, 4.203], [0.498, 3.725, 4.489], [6.044, 2.363, 3.164], [0.819, 5.54, 8.11], [6.579, 1.934, 0.361], [8.024, 2.24, 9.082], [9.373, 4.672, 6.224], [9.008, 4.939, 9.125], [3.285, 4.785, 9.392], [6.978, 6.118, 7.617], [10.504, 2.097, 7.166], [2.093, 5.168, 2.49], [5.928, 6.64, 2.987], [2.705, 2.499, 2.904], [6.693, 4.339, 5.354]], "O": [[8.176, 6.337, 1.163], [9.984, 10.513, 5.95], [9.042, 2.187, 4.98], [7.581, 8.699, 7.412], [10.374, 9.889, 3.274], [5.288, 6.154, 0.01], [9.527, 7.033, 7.422], [4.988, 2.27, 5.634], [6.216, 8.227, 0.872], [10.449, 1.817, 10.076], [10.363, 5.621, 2.505], [8.795, 10.718, 1.344], [8.586, 8.601, 10.601], [8.37, 4.654, 3.456], [4.405, 0.98, 1.431], [2.828, 5.387, 6.56], [3.002, 2.843, 7.355], [2.117, 1.759, 0.361], [6.67, 10.435, 9.195], [0.211, 2.377, 2.067], [8.101, 0.122, 3.973], [1.711, 10.679, 7.075], [0.887, 4.028, 10.59], [6.053, 8.769, 4.65], [2.895, 9.253, 0.039], [1.548, 6.479, 10.671], [3.706, 6.962, 1.564]], "Si": [[5.28, 7.002, 1.388], [3.396, 4.031, 2.556], [2.84, 1.227, 1.729], [1.94, 7.784, 3.974], [7.42, 5.208, 8.943], [8.015, 7.281, 6.842], [10.098, 3.196, 5.801], [3.374, 4.409, 7.711], [6.492, 1.381, 9.39], [4.658, 6.143, 4.12], [0.685, 2.527, 0.436], [5.905, 5.301, 6.559], [5.425, 2.278, 1.569], [9.489, 10.007, 10.633], [7.788, 10.209, 7.977], [1.613, 5.149, 9.68], [1.121, 2.452, 3.535], [8.867, 9.932, 2.807], [7.805, 7.909, 1.105], [4.653, 8.165, 5.445], [8.922, 5.094, 1.927], [5.572, 3.352, 4.445], [8.16, 5.136, 4.999], [9.567, 1.583, 8.718], [7.037, 7.671, 3.873], [4.785, 4.643, 10.425], [7.67, 3.204, 10.525], [4.644, 2.52, 7.254], [1.681, 9.355, 1.105], [1.59, 6.427, 6.614], [2.133, 6.603, 1.506], [0.758, 5.255, 3.678], [9.853, 5.418, 7.785], [1.122, 10.401, 3.736], [0.549, 0.775, 6.288], [8.653, 0.63, 5.493], [2.382, 9.303, 6.38]]}}, "structure_relaxed_by_dft": {"cubic_cell_side_angstrom": 10.707, "positions_angstrom": {"Ca": [[5.692, 0.249, 5.004], [8.367, 2.205, 2.654], [0.474, 8.132, 9.041], [4.164, 10.041, 9.11]], "N": [[8.677, 3.721, 1.013], [0.317, 9.556, 0.173], [1.712, 9.244, 4.793], [7.472, 0.485, 6.626], [4.099, 9.436, 6.388], [5.076, 1.534, 8.502], [9.274, 10.535, 8.88], [4.454, 3.748, 1.166], [1.018, 1.147, 4.63], [5.192, 6.55, 5.717], [7.968, 6.869, 5.12], [2.013, 10.585, 2.303], [1.061, 6.477, 4.85], [4.329, 4.48, 3.918], [6.407, 4.253, 9.837], [1.861, 7.939, 7.22], [5.018, 4.192, 7.426], [8.05, 8.461, 2.703], [1.476, 7.935, 2.286], [3.591, 7.499, 4.214], [0.489, 3.719, 4.476], [6.038, 2.356, 3.162], [0.815, 5.534, 8.103], [6.574, 1.936, 0.355], [8.021, 2.228, 9.072], [9.357, 4.662, 6.218], [8.994, 4.957, 9.132], [3.273, 4.783, 9.378], [6.976, 6.121, 7.605], [10.494, 2.1, 7.158], [2.069, 5.148, 2.488], [5.921, 6.646, 2.978], [2.703, 2.492, 2.895], [6.681, 4.333, 5.349]], "O": [[8.141, 6.325, 1.155], [9.974, 10.505, 5.944], [9.026, 2.185, 4.974], [7.568, 8.69, 7.392], [10.364, 9.888, 3.258], [5.265, 6.163, 10.701], [9.524, 7.029, 7.407], [4.983, 2.263, 5.626], [6.193, 8.235, 0.856], [10.438, 1.807, 10.062], [10.334, 5.634, 2.508], [8.787, 0.011, 1.327], [8.583, 8.587, 10.578], [8.35, 4.635, 3.443], [4.405, 0.973, 1.422], [2.82, 5.375, 6.55], [2.994, 2.827, 7.343], [2.115, 1.754, 0.356], [6.671, 10.412, 9.182], [0.209, 2.364, 2.068], [8.092, 0.127, 3.961], [1.71, 10.664, 7.078], [0.881, 4.025, 10.584], [6.055, 8.765, 4.651], [2.914, 9.223, 0.057], [1.539, 6.474, 10.661], [3.7, 6.898, 1.593]], "Si": [[5.271, 6.998, 1.383], [3.387, 4.025, 2.55], [2.84, 1.22, 1.724], [1.93, 7.775, 3.977], [7.409, 5.231, 8.947], [8.011, 7.277, 6.82], [10.09, 3.195, 5.79], [3.365, 4.396, 7.702], [6.49, 1.372, 9.38], [4.652, 6.139, 4.111], [0.681, 2.52, 0.435], [5.896, 5.293, 6.558], [5.423, 2.272, 1.566], [9.483, 9.999, 10.61], [7.784, 10.195, 7.958], [1.604, 5.142, 9.667], [1.121, 2.448, 3.531], [8.858, 9.926, 2.792], [7.784, 7.905, 1.09], [4.649, 8.157, 5.452], [8.903, 5.09, 1.918], [5.564, 3.352, 4.438], [8.147, 5.124, 4.99], [9.56, 1.576, 8.701], [7.034, 7.667, 3.863], [4.775, 4.637, 10.407], [7.674, 3.202, 10.507], [4.642, 2.506, 7.25], [1.683, 9.338, 1.104], [1.589, 6.424, 6.601], [2.118, 6.583, 1.511], [0.745, 5.25, 3.676], [9.834, 5.411, 7.776], [1.123, 10.39, 3.739], [0.557, 0.781, 6.287], [8.638, 0.628, 5.485], [2.381, 9.291, 6.379]]}}, "run_times": ["melt and quench on the learned potential PET-MAD-S 1.6 (with VASP's single points, to correct its pressure), 6 runs (97 to 102 atoms): 4,481 to 6,659 s each on 4 vCPUs (AMD EPYC, Intel Xeon).", "r²SCAN+rVV10 relaxation in VASP, 6 runs (97 to 102 atoms): 191 to 667 s each on 16 vCPUs (AMD EPYC, Intel Xeon).", "r²SCAN response to a field in VASP, 4 runs (97 to 102 atoms): 494 to 1,414 s each on 16 vCPUs (AMD EPYC, Intel Xeon).", "r²SCAN+rVV10 force constants in VASP, 4 runs (97 to 102 atoms): 446 to 702 s each on 16 vCPUs (AMD EPYC).", "r²SCAN+rVV10 elastic constants in VASP, 6 runs (97 to 102 atoms): 534 to 1,024 s each on 16 vCPUs (AMD EPYC, Intel Xeon).", "HSE06 levels in VASP, 4 runs (97 to 102 atoms): 85 to 218 s each on 16 vCPUs (AMD EPYC, Intel Xeon).", "r²SCAN optical spectrum in VASP, 4 runs (97 to 102 atoms): 436 to 626 s each on 16 vCPUs (AMD EPYC, Intel Xeon)."]}